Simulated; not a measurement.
{"formula": "BaNiCo3O8", "space_group": "R-3m", "property": "relaxed structure and formation energy", "method": {"name": "r²SCAN+U (U = 2.4 eV on Ni and 2.3 eV on Co)", "program": "dft", "known_error": "On oxides and halides with a U in our tests, it missed measured formation enthalpies by 0.03 eV per atom and volumes by 1% on average. Its competing phases and elements may have used one too. Put on one zero, their energies agreed within 0.13 meV per atom in nine of ten, but about one magnetic run in fifty ended in another state."}, "notes": ["A learned potential took the relaxation's first steps, and DFT finished it. No distortion of lower symmetry was looked for, except any that an order of spins or orbitals brings, so the crystal may be unstable against one.", "The hull is built from a list of measured and predicted phases of these elements, in the same method. Most of those were relaxed by a learned potential and then loosely by DFT, which in a few left the potential's cell as it was.", "The energies of the metals with a U, and of O₂, F₂ and Cl₂, each have a shift that is fitted to measured formation enthalpies.", "A label such as O1 counts that element's sites, in the structure's order.", "The formation energy is relative to bcc Ba, Ni's fitted energy, Co's fitted energy and O₂'s fitted energy.", "Our list of phases has no other structure of this formula, so none was compared.", "In our tests on oxides, the gap in r²SCAN with a U missed measured ones by 0.5 eV on average, and was about as often too wide as too narrow.", "r²SCAN+U can choose the wrong magnetic order, or give one to a crystal that really has none."], "caution": "Some of these results are doubtful; see the notes after them.", "values": {"formation_energy_eV_per_atom": -1.378, "energy_above_hull_meV_per_atom": 51, "band_gap_eV": 0.18, "gap_is_direct": false, "least_direct_gap_eV": 0.36, "density_g_per_cm3": 4.71, "volume_Å3_per_atom": 13.57, "magnetic_order": "ferrimagnetic", "kind_of_order_is_decided_in_this_method": true, "net_moment_μB_per_formula_unit": 1.0, "dimensions_of_bonding": 3, "is_polar": false, "nearest_neighbours_Å": {"Co–O": 1.86, "Ni–O": 1.99, "Ba–O": 2.68}, "neighbours": {"Ba": "6 O at 2.68 Å", "Ni": "6 O at 1.99 Å [NiO₆ octahedron, angles 81 to 99°]", "Co": "6 O (4 at 1.86 and 2 at 1.92 Å) [CoO₆ octahedron, angles 83 to 97°]", "O1": "3 Co at 1.92 Å", "O2": "2 Co at 1.86 Å, 1 Ni at 1.99 Å and 1 Ba at 2.68 Å"}, "shortest_distances_of_other_pairs_Å": {"Ni–Co": 2.84, "Co–Co": 2.84, "Ba–Co": 3.56}, "lowest_mixture_of_other_formulas": [{"formula": "BaCo3O6", "space_group": "C2/m", "share_of_atoms": 0.769, "formation_energy_eV_per_atom": -1.607, "structure_is_by_analogy": true}, {"formula": "Ni7O8", "space_group": "Fm-3m", "share_of_atoms": 0.165, "formation_energy_eV_per_atom": -1.166, "structure_is_from": "our own calculations"}, {"formula": "O2", "share_of_atoms": 0.066}], "energy_above_that_mixture_meV_per_atom": 51}, "structure": {"cell": {"a": 5.676, "c": 18.967}, "sites": [["Ba", "3a", 0, 0, 0], ["Ni", "3b", 0, 0, 0.5], ["Co", "9d", 0.5, 0, 0.5], ["O", "6c", 0, 0, 0.2194], ["O", "18h", 0.1564, 0.8436, 0.1159]], "relaxed_in": "r²SCAN+U (U = 2.4 eV on Ni and 2.3 eV on Co)", "before_relaxation": {"source": "a calculated one, made by putting other elements into a structure from the Materials Project or the Crystallography Open Database and relaxing it with the learned potential PET-OMat", "space_group": "R-3m", "cell": {"a": 5.75, "c": 19.274}, "sites": [["Ba", "3a", 0, 0, 0], ["Ni", "3b", 0, 0, 0.5], ["Co", "9d", 0.5, 0, 0.5], ["O", "6c", 0, 0, 0.2183], ["O", "18h", 0.1563, 0.8437, 0.1159]]}}, "notes_on_the_results": {"notes": ["Through its 6 O, Ba shares edges with 6 Co, and corners with 6 Ni. Through its 6 O, Ni shares edges with 6 Co, and corners with 6 Ba. Through its 6 O, Co shares edges with 2 Ba, 2 Ni and 4 Co.", "Occupations of the d shells' natural orbitals, out of 1 for each spin, with U = 2.3 eV on Co and 2.4 eV on Ni: Ni, majority 1.00 × 3, 0.95 × 2 and minority 0.99 × 3, 0.19 × 2; Co, majority 1.00, 0.99 × 2, 0.52, 0.51 and minority 0.99 × 2, 0.48, 0.35, 0.29.", "The electrons with a U may settle in several states, and this is the lowest that a search found in this cell.", "The band gap is indirect, from the zone-boundary point k = (0.5, 0, 0.5) to a point near k = (0.33, 0.33, 0). Both edges of the gap belong to the minority spin. The least direct gap within one spin lies at the zone-boundary point k = (0.5, 0, 0.5). Here k is in the reciprocal axes of the conventional cell."]}, "run_times": {"relaxation_and_ground_state": ["The learned potential PET-OMat, first guess at the structure, which DFT may not use (13 atoms): 9 s on 4 vCPUs (AMD EPYC).", "r²SCAN+U single point, 30 runs: from 8 s (13 atoms, 36 k-points, spin-polarised, light settings) to 97 s (13 atoms, 4×4×4 k-mesh, spin-polarised) on 4 vCPUs (AMD EPYC), summing to 15 min.", "r²SCAN+U single point, 6 runs (spin-polarised, light settings): from 12 s (26 atoms, 49 k-points) to 19 s (26 atoms, 64 k-points) on 16 vCPUs (AMD EPYC), summing to 95 s.", "r²SCAN+U search for the lowest filling of the orbitals, 3 runs (13 atoms, 16 k-points, spin-polarised, light settings): 12 s to 3.0 min each on 4 vCPUs (AMD EPYC), summing to 5.9 min.", "r²SCAN+U single point, 8 runs (13 atoms, spin-polarised): from 68 s (100 k-points, light settings) to 14 min (4×4×4 k-mesh) on 4 vCPUs (AMD EPYC), summing to 48 min.", "r²SCAN+U relaxation, 3 runs (13 atoms): from 8 s (245 k-points, 2 steps) to 17 s (100 k-points, spin-polarised, 5 steps) on 16 vCPUs (AMD EPYC), summing to 39 s.", "r²SCAN+U relaxation (13 atoms, 100 k-points, 7 steps): 21 s on 4 vCPUs (AMD EPYC).", "r²SCAN+U single point with band energies, 3 runs (13 atoms, 245 k-points, spin-polarised): from 13 s (bands at 41 k-points) to 24 s (bands at 94 k-points) on 16 vCPUs (AMD EPYC), summing to 53 s.", "Together these used 5.4 vCPU-hours."]}}